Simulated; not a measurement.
{"formula": "LaPd3Al5", "space_group": "Cmcm", "property": "optical response and colour of a metal", "method": {"name": "r²SCAN", "program": "dft", "known_error": "In our tests on 21 metals, its reflectance near 633 nm missed the measured one by 4 percentage points in the median, but by 19 to 28 in copper, TiN and AuAl₂, and in an earlier test by 38 in VN."}, "notes": ["The spectrum is that of independent particles, without local fields or spin–orbit coupling. The free electrons' damping isn't calculated, but taken as 0.1 eV. The transitions between bands are smeared by 0.1 eV, and their lifetimes, which would smooth peaks and dips, are left out.", "A reflectance is a flat surface's at normal incidence, and the colour is that of its mirror reflection in daylight. They and ε are means over polarisations. The film is free-standing and has that mean ε, and the sunlight is AM1.5G. The sphere is far smaller than the wavelength, and a value for a range is a mean over photon energy. The dip is the lowest clear local minimum from 390 to 750 nm, and its place is only rough.", "r²SCAN misplaces the f levels of La, so the transitions from or to them are unreliable.", "The lowest plasmon is taken as the first energy at which ε₁ rises through zero with an ε₂ under 2, or under 5 if that zero is sharp. The strongest peak of energy loss can lie far higher. Over 8 eV ε₁ often grazes zero, so the plasmon can be many eV wide, and another zero could have counted. Its energy hasn't been tested against measurement."], "structure": {"cell": {"a": 4.116, "b": 12.838, "c": 12.607}, "sites": [["La", "4c", 0, 0.1662, 0.25], ["Pd", "4c", 0, 0.8775, 0.25], ["Pd", "8f", 0, 0.39, 0.5396], ["Al", "4a", 0, 0, 0], ["Al", "8f", 0, 0.2003, 0.5626], ["Al", "8f", 0, 0.4448, 0.1494]], "relaxed_in": "r²SCAN", "starting_structure": "a calculated one from the Alexandria database"}, "values": {"unscreened_plasma_energy_of_free_electrons_eV": 4.15, "least_unscreened_plasma_energy_over_polarisations_eV": 2.74, "polarisation_of_plasmon_and_onset": "along a", "lowest_plasmon_eV": 14.31, "interband_onset_eV": null, "reflectance_percent": {"450 nm": 42, "550 nm": 49, "633 nm": 59, "650 nm": 61}, "permittivity_at_633_nm": {"ε1": -6.5, "ε2": 12}, "dip_in_reflectance": {"wavelength_nm": 430, "reflectance_percent": 41}, "interband_ε2": {"0.5 eV": 85, "0.75 eV": 61, "1 eV": 43, "1.25 eV": 28, "1.5 eV": 18, "2 eV": 12, "3 eV": 10, "5 eV": 6.2}, "plasmonic_quality_−ε1/ε2_at_633_nm": 0.54, "colour_CIELAB": {"L*": 77, "a*": 5, "b*": 9, "C*": 11}, "sunlight_absorbed_by_an_opaque_piece_percent": 37, "daylight_through_a_10_nm_film_percent": 38, "width_of_hyperbolic_range_eV": 0.0, "absorption_of_a_small_sphere_in_water_um2_per_um3": {"400 to 700 nm": 23, "700 to 1350 nm": 4.9}, "mean_interband_ε2_from_800_to_2500_nm": 44}, "ground_state": {"method": "r²SCAN", "program": "dft", "energy_above_hull_meV_per_atom": 62, "magnetic_order": "none"}, "notes_on_the_results": {"notes": ["The free electrons' plasma energy is 4.15 eV (5.3 along a, 2.7 along b and 4.0 along c). The plasmon is given for light polarised along a, where the crystal conducts best. That polarisation's ε₁ first rises through zero at 2.60 eV, but with an ε₂ of 8.4 that is too damped to count as a plasmon. The lowest zero that is sharp, or has little loss, is the plasmon at 14.31 eV.", "For light polarised along a, the ε₂ of the transitions between bands is already over 1 at 0.3 eV, the lowest energy that is looked at, so no onset is given. A clear window, in which it stays under 1 just above the plasmon, is looked for only where the plasmon lies under 5 eV.", "At 633 nm, depending on the polarisation, it reflects 59% along a, 58% along b and 61% along c, a contrast of 4 points by the unrounded values.", "The absorption of a small sphere of it in water has no strong, clear peak between 0.5 and 5 eV, but rises to 85 μm² per μm³ by 5 eV. The sphere's plasmon needs ε₁ near −3.5 and a small ε₂.", "From 2.43 eV to 3.82 eV, ε₁ is negative for one polarisation and positive for another, and that is the widest of several such stretches. But to count as hyperbolic it has to be larger in size than ε₂ in both, and no such range is 0.05 eV wide. Within that stretch it comes nearest at 2.80 eV, where ε is 1.4 + 8.0i along a, 1.2 + 11i along b and −1.8 + 10i along c."]}, "run_times": {"this_property": ["r²SCAN single point with independent-particle optics (18 atoms, 192 k-points, 234 bands, k·p interpolation between the k-points): 1.9 min on 16 vCPUs (AMD EPYC)."]}}